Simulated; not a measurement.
{"formula": "TaIrGa", "space_group": "P-6m2", "property": "Bader charges", "method": {"name": "r²SCAN, with Bader's analysis of the density", "program": "our DFT code", "known_error": "In our tests on over 100 crystals, our DFT code's and VASP's mean charges of an element differed by 0.01 e in the median, and by about 0.3 e at most, in perchlorates, where our DFT code's match a calculation with all the electrons."}, "notes": ["A Bader charge is not an oxidation state: in a salt it's usually smaller, and in an alloy it also counts how the atoms share the space.", "Our own script averages the atoms' charges, and gives any maximum of the density on a bond between two like atoms of a non-metal or metalloid to those atoms.", "Electrons between the atoms, as in an electride, count as an atom's unless the density has a maximum there.", "The values leave out spin–orbit coupling."], "values": {"mean_charges_e": {"Ta": 1.31, "Ir": -1.4, "Ga": 0.09}, "mean_basin_volumes_Å3": {"Ta": 13.5, "Ir": 19.6, "Ga": 12.9}}, "structure": {"cell": {"a": 4.321, "c": 2.845}, "sites": [["Ta", "1a", 0, 0, 0], ["Ir", "1d", "1/3", "2/3", 0.5], ["Ga", "1f", "2/3", "1/3", 0.5]], "relaxed_in": "r²SCAN", "starting_structure": "a calculated one from the Alexandria database"}, "ground_state": {"method": "r²SCAN", "program": "our DFT code", "energy_above_hull_meV_per_atom": 28, "magnetic_order": "none"}, "notes_on_the_results": {"notes": ["The remaining notes are on the crystal's structure and ground state.", "The crystal lies 28 meV per atom above another structure of this formula, one from OQMD in space group P-62m."]}, "run_times": {"this_property": ["Our DFT code, r²SCAN single point with Bader charges (3 atoms, 5,175 k-points): 24 s on 4 vCPUs (AMD EPYC)."]}}